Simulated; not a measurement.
{"formula": "BaCu(SeO4)2", "space_group": "P-1", "property": "magnetic ground state among collinear orders", "method": {"name": "r²SCAN", "program": "dft", "known_error": "On insulators without a U in our tests, it told rightly whether a magnet has a net moment or is an antiferromagnet in 124 of 135, missed measured ordered moments by 0.4 μB on average, and gave an order to 9 of 22 that really have none. Its competing phases and elements may have used any of our builds. Put on one zero, their energies agreed within 0.13 meV per atom in nine of ten, but about one magnetic run in fifty ended in another state."}, "notes": ["The moments are spins alone, and a site's is that within a sphere whose radius is about 0.4 of its atom's shortest bond.", "A label such as O2 counts that element's sites, in the structure's order."], "caution": "Some of these results are doubtful; see the notes after them.", "structure": {"cell": {"a": 4.929, "b": 5.006, "c": 8.053, "alpha": 87.89, "beta": 72.38, "gamma": 61.92}, "sites": [["Ba", "1a", 0, 0, 0], ["Cu", "1g", 0, 0.5, 0.5], ["Se", "2i", 0.4999, 0.2573, 0.7228], ["O", "2i", 0.1428, 0.75, 0.3378], ["O", "2i", 0.2247, 0.544, 0.6548], ["O", "2i", 0.3653, 0.3299, 0.9395], ["O", "2i", 0.4664, 0.0739, 0.3236]], "relaxed_in": "r²SCAN", "starting_structure": "a calculated one from the Alexandria database"}, "values": {"magnetic_order": "antiferromagnetic", "kind_of_order_is_decided_in_this_method": false, "net_moment_μB_per_formula_unit": 0.0, "site_moments_μB": {"Cu": [0.73, -0.73], "O2": [0.05, -0.05], "O1": [0.05, -0.05]}, "list_of_orders_from_another_structure_or_filling": [{"order": "the ground state's order (spins opposed in none of the Cu–Cu pairs at 4.93 Å, all at 5.01 Å and none at 8.05 Å)", "energy_meV_per_magnetic_atom": -0.3}, {"order": "spins opposed in none of the Cu–Cu pairs at 4.93 Å, all at 5.01 Å and all at 8.05 Å", "energy_meV_per_magnetic_atom": -0.3}, {"order": "spins opposed in none of the Cu–Cu pairs at 4.93 Å, none at 5.01 Å and all at 8.05 Å", "energy_meV_per_magnetic_atom": 0.0}, {"order": "parallel spins", "energy_meV_per_magnetic_atom": 0}, {"order": "spins opposed in all of the Cu–Cu pairs at 4.93 Å, none at 5.01 Å and none at 8.05 Å", "energy_meV_per_magnetic_atom": 0.7}]}, "ground_state": {"method": "r²SCAN", "program": "dft", "energy_above_hull_meV_per_atom": 39}, "notes_on_the_results": {"notes": ["By their coarse meshes of k-points, the list's energies can be several meV off.", "The runs in the list of orders had another structure, spin state or filling of the orbitals than the ground state, so their energies don't measure the coupling of its spins.", "The crystal's relaxation began in space group R-3 with 12 atoms in the primitive cell, and didn't keep that symmetry.", "The magnetic order is undecided, since the lowest states are too close to rank with confidence. One of them has a net moment of 1.0 μB per formula unit, and the values are for another. Spins are parallel out to 4.93 Å, and opposed in all of the Cu–Cu pairs at 5.01 Å and in all at 5.11 Å. The spins form alternating (010) layers, 4.4 Å apart.", "This is the lowest state found from 13 collinear starts. The list's distances and energies, per Cu, are from rougher runs with fewer k-points, on one structure close to the final one. With the two compared states relaxed and with the full k-points, this state lies 0.3 meV per Cu below parallel spins. The gap depends on the order: in r²SCAN and on the same k-points, another state, with a net moment of 1.0 μB per formula unit, has a gap that is 0.13 eV narrower. The list leaves out further states, from +0.9 up.", "The starting structure's symmetry leaves electrons in a partly filled degenerate level, so strains that split it were tried too, and led to this state.", "Parallel spins gain 296 meV per Cu on leaving the crystal's symmetry, under which the electrons share a degenerate level's orbitals equally. That comes from filling some of those orbitals rather than others, together with the distortion, and mostly from the filling if the atoms hardly move. The comparison of the orders allows for it.", "Without a U, the gap in r²SCAN of a compound with moments on an open d shell can be several times too narrow."]}}